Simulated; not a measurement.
{"formula": "Zr6IrBi2", "space_group": "P-62m", "property": "relaxed structure and formation energy", "method": {"name": "r²SCAN", "program": "our DFT code", "known_error": "On compounds other than oxides and halides in our tests, it missed measured formation enthalpies by 0.06 eV per atom and volumes by 1.6% on average. Its competing phases and elements may have used any of our builds. Put on one zero, their energies agreed within 0.13 meV per atom in nine of ten, but about one magnetic run in fifty ended in another state."}, "notes": ["A learned potential took the relaxation's first steps, and DFT finished it. No distortion of lower symmetry was looked for, except any that an order of spins or orbitals brings, so the crystal may be unstable against one.", "The values with spin–orbit coupling rest on a further run, with no atom moved. All the others leave it out. In our tests on six compounds, our DFT code and VASP differed by 0.01 eV per atom on average in the coupling's effect on the formation energy.", "The hull is built from a list of measured and predicted phases of these elements, in the same method. Most of those were relaxed by a learned potential and then loosely by DFT, which in a few left the potential's cell as it was.", "In our tests the cohesive energies of 22 transition metals missed by 0.4 eV per atom on average, and a compound carries its elements' errors in proportion.", "Without spin–orbit coupling, which lowers free atoms of Tl, Pb, Bi and Po, the cohesive energy is too high.", "The states at the Fermi level are averaged over about 0.1 eV.", "A label such as Zr1 counts that element's sites, in the structure's order.", "The formation energy is relative to ω-Zr (lower in r²SCAN than its usual form), fcc Ir and rhombohedral Bi.", "Our list of phases has no other structure of this formula, so none was compared."], "structure": {"cell": {"a": 7.981, "c": 3.693}, "sites": [["Zr", "3f", 0.3986, 0, 0], ["Zr", "3g", 0.7549, 0, 0.5], ["Ir", "1a", 0, 0, 0], ["Bi", "2d", "1/3", "2/3", 0.5]], "relaxed_in": "r²SCAN", "before_relaxation": {"source": "a calculated one from the Open Quantum Materials Database", "space_group": "P-62m", "cell": {"a": 8.006, "c": 3.698}, "sites": [["Zr", "3f", 0.3954, 0, 0], ["Zr", "3g", 0.7544, 0, 0.5], ["Ir", "1a", 0, 0, 0], ["Bi", "2d", "1/3", "2/3", 0.5]]}}, "values": {"formation_energy_eV_per_atom": -0.576, "energy_above_hull_meV_per_atom": 0, "cohesive_energy_eV_per_atom": 5.67, "band_gap_eV": 0.0, "states_at_fermi_level_per_eV_per_atom": 0.6, "unenhanced_sommerfeld_coefficient_mJ_per_K2_per_mol_of_atoms": 1.42, "density_g_per_cm3": 9.44, "volume_Å3_per_atom": 22.63, "magnetic_order": "none", "formation_energy_with_spin_orbit_eV_per_atom": -0.556, "band_gap_with_spin_orbit_eV": 0.0, "states_at_fermi_level_with_spin_orbit_per_eV_per_atom": 0.61, "dimensions_of_bonding": 3, "is_polar": false, "nearest_neighbours_Å": {"Zr–Ir": 2.69, "Zr–Bi": 3.06}, "neighbours": {"Zr1": "4 Bi at 3.06 Å, 1 Ir at 3.18 Å and 8 Zr (4 at 3.34, 2 at 3.39 and 2 at 3.69 Å)", "Zr2": "2 Ir at 2.69 Å (87° apart), 2 Bi at 3.07 Å and 10 Zr (4 at 3.34, 4 at 3.39 and 2 at 3.69 Å)", "Ir": "9 Zr (6 at 2.69 and 3 at 3.18 Å)", "Bi": "9 Zr (6 at 3.06 and 3 at 3.07 Å)"}, "shortest_distances_of_other_pairs_Å": {"Ir–Ir": 3.69, "Bi–Bi": 3.69}, "lowest_mixture_of_other_formulas": [{"formula": "Zr2Bi", "space_group": "I4/mmm", "share_of_atoms": 0.667, "formation_energy_eV_per_atom": -0.416, "structure_is_by_analogy": true}, {"formula": "Zr2Ir", "space_group": "Pnma", "share_of_atoms": 0.333, "formation_energy_eV_per_atom": -0.765, "structure_is_from": "Alexandria"}], "energy_above_that_mixture_meV_per_atom": -43}, "notes_on_the_results": {"notes": ["The relaxed crystal is itself among the listed phases, one built by analogy with a form of Zr₆CoBi₂.", "No lower state came from starting with parallel or opposed spins."]}, "run_times": {"relaxation_and_ground_state": ["The learned potential PET-MAD, first guess at the structure, which DFT may not use (9 atoms): 11 s on 4 vCPUs (AMD EPYC).", "Our DFT code, r²SCAN single point, 10 runs (9 atoms): from 11 s (250 k-points, light settings) to 59 s (250 k-points, spin-polarised, light settings) on 4 vCPUs (AMD EPYC), summing to 4.5 min.", "Our DFT code, r²SCAN single point, 2 runs (18 atoms, spin-polarised, light settings): 16 s (5×5×5 k-mesh) and 33 s (180 k-points) on 16 vCPUs (AMD EPYC).", "Our DFT code, r²SCAN relaxation (9 atoms, 250 k-points, 6 steps): 31 s on 4 vCPUs (AMD EPYC).", "Our DFT code, r²SCAN single point with band energies (9 atoms, 275 k-points, bands at 132 k-points): 13 s on 16 vCPUs (AMD EPYC).", "Our DFT code, r²SCAN single point with density of states (9 atoms, 128 k-points, 1,024-point k-mesh for the density of states): 25 s on 4 vCPUs (AMD EPYC).", "Our DFT code, r²SCAN+SOC single point with density of states (9 atoms, 128 k-points, 1,024-point k-mesh for the density of states): 28 s on 16 vCPUs (AMD EPYC).", "Together these used 46 vCPU-minutes."]}}